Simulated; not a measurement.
{"formula": "LaCuP2", "space_group": "P4/nmm", "property": "orbital make-up of the electronic states", "method": {"name": "r²SCAN, with Löwdin's projections of the states", "program": "our DFT code", "known_error": "In our tests on 61 crystals, our DFT code and VASP agreed within 0.05 eV on a centre and 1 point on a share nine times in ten, but another choice of orbitals often changes a share by 10 to 60% of itself, and typically moves a centre by 0.1 eV, or by 0.3 for an early metal's d and 0.7 for a metal's p."}, "notes": ["Our DFT code projects the states on free atoms' orbitals, made orthogonal by Löwdin's method, and our own script averages over energy, so counts and shares are approximate.", "A shell's centre is the mean energy of the middle 80% of its filled states, over all its element's atoms, and its marks are the means around their 10% and 90% points. Its count includes its share of the bonds, so a formally empty shell has one too.", "Energies are from the Fermi level, and states are counted down to −12 eV, or −17 for La 5d and P 3p. A shell may have gaps between its marks, so its centre is a mean and needn't be a level. Weight in a distant band can pull a mark far out, and the centre too.", "Densities of states are of both spins, and are converged to about 5%, except beside narrow peaks and in dips. Those at the Fermi level are averaged over about 0.1 eV, so beside a steep edge they take in its tail.", "The rest of the states lies in shells that aren't named, such as most elements' outer s, or in no orbital, as between the atoms. Most metals' empty p shells aren't projected on, so their neighbours' counts and shares take in part of that weight.", "The d shell of La is wide enough to take in part of the neighbours' states, so its weight in the filled states and at the Fermi level can be too high.", "The f shell of La is empty in the free atom, so its count is mixed in from other states, and its weight in the filled states and at the Fermi level depends much on the projection."], "structure": {"origin_choice": 2, "cell": {"a": 3.843, "c": 10.289}, "sites": [["La", "2c", 0.25, 0.25, 0.2651], ["Cu", "2a", 0.75, 0.25, 0], ["P", "2b", 0.75, 0.25, 0.5], ["P", "2c", 0.25, 0.25, 0.8637]], "relaxed_in": "r²SCAN", "starting_structure": "a calculated one from the Alexandria database"}, "values": {"filled_shells": {"La 5d": {"electrons_per_atom": 2.2, "centre_eV": null, "lower_mark_eV": null, "upper_mark_eV": -0.7}, "La 4f": {"electrons_per_atom": 0.2, "centre_eV": -1.85, "lower_mark_eV": -6.0, "upper_mark_eV": -0.3}, "Cu 3d": {"electrons_per_atom": 9.7, "centre_eV": -3.13, "lower_mark_eV": -4.5, "upper_mark_eV": -1.5}, "P 3p": {"electrons_per_atom": 3.7, "centre_eV": -3.04, "lower_mark_eV": -6.3, "upper_mark_eV": -0.8}}, "states_at_the_fermi_level_per_eV_per_atom": 0.25, "mean_states_per_eV_per_atom_in_ranges_from_the_fermi_level": {"−1.5 to 0 eV": 0.64, "−0.3 to 0 eV": 0.25, "0 to 0.3 eV": 0.21, "0 to 1.5 eV": 0.18}, "shares_at_the_fermi_level_percent": {"P 3p": 54, "La 5d": 18, "Cu 3d": 14, "La 4f": 6, "the rest": 8}, "states_at_the_fermi_level_per_eV_per_atom_of_its_element": {"La 5d": 0.18, "La 4f": 0.062, "Cu 3d": 0.14, "P 3p": 0.27}}, "ground_state": {"method": "r²SCAN", "program": "our DFT code", "energy_above_hull_meV_per_atom": 41, "magnetic_order": "none"}, "notes_on_the_results": {"notes": ["Part of La 5d lies far down, among the s bands, which pull its lower mark down to −10.1 eV, and can pull its centre too, which comes out at −3.26 eV, so neither is given as a value.", "Within 1.5 eV of the Fermi level the density of states, per eV and atom and averaged over about 0.1 eV, is highest (1.17) at −1.30 eV. It stays above half of that from −1.78 to −0.88 eV, which reaches beyond those 1.5 eV. Within 1.5 eV of the Fermi level it is lowest (0.14) at +0.65 eV.", "The remaining notes are on the crystal's structure and ground state.", "The crystal lies 41 meV per atom above another structure of this formula, one built by analogy in space group Pnma."]}, "run_times": {"this_property": ["Our DFT code, r²SCAN single point with density of states (8 atoms, 324 k-points, 2,023-point k-mesh for the density of states): 9 s on 16 vCPUs (AMD EPYC)."]}}